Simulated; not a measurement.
{"formula": "Hf3NbGa2", "space_group": "Cmmm", "property": "orbital make-up of the electronic states", "method": {"name": "r²SCAN, with Löwdin's projections of the states", "program": "our DFT code", "known_error": "In our tests on 61 crystals, our DFT code and VASP agreed within 0.05 eV on a centre and 1 point on a share nine times in ten, but another choice of orbitals often changes a share by 10 to 60% of itself, and typically moves a centre by 0.1 eV, or by 0.3 for an early metal's d and 0.7 for a metal's p."}, "notes": ["Our DFT code projects the states on free atoms' orbitals, made orthogonal by Löwdin's method, and our own script averages over energy, so counts and shares are approximate.", "A shell's centre is the mean energy of the middle 80% of its filled states, over all its element's atoms, and its marks are the means around their 10% and 90% points. Its count includes its share of the bonds, so a formally empty shell has one too.", "Energies are from the Fermi level, and states are counted down to −17 eV. A shell may have gaps between its marks, so its centre is a mean and needn't be a level. Weight in a distant band can pull a mark far out, and the centre too.", "Densities of states are of both spins, and are converged to about 5%, except beside narrow peaks and in dips. Those at the Fermi level are averaged over about 0.1 eV, so beside a steep edge they take in its tail.", "The rest of the states lies in shells that aren't named, such as most elements' outer s, or in no orbital, as between the atoms. Most metals' empty p shells aren't projected on, so their neighbours' counts and shares take in part of that weight.", "These states are calculated without spin–orbit coupling, which would split Hf 5d."], "structure": {"cell": {"a": 4.413, "b": 13.885, "c": 3.668}, "sites": [["Hf", "2a", 0, 0, 0], ["Hf", "4i", 0, 0.3289, 0], ["Nb", "2c", 0.5, 0, 0.5], ["Ga", "4j", 0, 0.1545, 0.5]], "relaxed_in": "r²SCAN", "starting_structure": "a calculated one from the Alexandria database"}, "values": {"filled_shells": {"Hf 5d": {"electrons_per_atom": 3.0, "centre_eV": -1.71, "lower_mark_eV": -5.1, "upper_mark_eV": -0.3}, "Nb 4d": {"electrons_per_atom": 4.4, "centre_eV": -1.27, "lower_mark_eV": -3.5, "upper_mark_eV": -0.2}, "Ga 4s": {"electrons_per_atom": 1.1, "centre_eV": -6.72, "lower_mark_eV": -8.3, "upper_mark_eV": -3.7}, "Ga 4p": {"electrons_per_atom": 2.4, "centre_eV": -2.38, "lower_mark_eV": -5.3, "upper_mark_eV": -0.6}}, "states_at_the_fermi_level_per_eV_per_atom": 0.69, "mean_states_per_eV_per_atom_in_ranges_from_the_fermi_level": {"−1.5 to 0 eV": 1.07, "−0.3 to 0 eV": 1.2, "0 to 0.3 eV": 0.43, "0 to 1.5 eV": 0.48}, "shares_at_the_fermi_level_percent": {"Hf 5d": 56, "Nb 4d": 26, "Ga 4p": 12, "Ga 4s": 1, "the rest": 5}, "states_at_the_fermi_level_per_eV_per_atom_of_its_element": {"Hf 5d": 0.78, "Nb 4d": 1.07, "Ga 4s": 0.012, "Ga 4p": 0.25}}, "ground_state": {"method": "r²SCAN", "program": "our DFT code", "energy_above_hull_meV_per_atom": 79, "magnetic_order": "none"}, "notes_on_the_results": {"notes": ["Within 1.5 eV of the Fermi level the density of states, per eV and atom and averaged over about 0.1 eV, is highest (1.39) at −0.20 eV. It stays above half of that from −1.48 to −0.03 eV. Within 1.5 eV of the Fermi level it is lowest (0.24) at +0.40 eV."]}, "run_times": {"this_property": ["Our DFT code, r²SCAN single point with density of states (6 atoms, 810 k-points, 4,608-point k-mesh for the density of states): 28 s on 16 vCPUs (AMD EPYC)."]}}